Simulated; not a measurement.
{"material": "amorphous SiO₂/largely crystalline HfO₂ with an oxide layer of 50% In and 50% Li", "family": "dipole layers between amorphous silica and largely crystalline hafnia", "design": {"dopant": "Li", "codopant": "In", "share": 50}, "added_cations_1e14_per_cm2": {"In": 3.63, "Li": 3.63}, "method": "Learned potentials made this structure. NEP89 quenched the two films, and PET-MAD relaxed them, and then, with every mass set to 25 u, melted the middle of the stack at 5000 K, held it at 3200 K for 4.5 ps, cooled it to 1400 K in 9 ps and then to 100 K, and relaxed it. r²SCAN at 500 eV (PAW, Γ point, dipole correction) then relaxed it for up to 12 steps, towards 0.12 eV/Å. Atoms tagged 0 stayed where the potentials put them, and those tagged 2 moved as one body. The undoped stacks' and crystalline oxides' values were calculated beforehand in the DFT code, with the same PAW files. A threshold shift is the vacuum step of a blank, which is the same stack with a layer of HfO₂, less this stack's.", "check_against_measurements": "This method missed its check: for six elements, differences between mean shifts were 0.32 V off, where 0.25 was allowed and predicting no change gives 0.44. That supports a large change's direction, and not its size. The other quantities are unchecked. No measured shift was compared for In. No measured shift was compared for Li.", "limits": "There is no silicon channel, gate metal or fixed charge, and the layer was put at the interface by hand. The potentials have no explicit long-range electrostatics. PET-MAD's energies favour large dipoles more than r²SCAN's do, so it probably exaggerates differences between layers. The slab's free faces can set its gap. The melt's height is fixed by an assumed volume for each oxide, which the added thickness mostly repeats.", "note": "This is one small glass. Its step scatters from glass to glass by 0.6 to 1.2 V, depending on the layer, so only the mean of many is a prediction. A state's shares are as the DFT code divides it among the atoms, and another division would give other shares.", "zero_of_the_shifts": "The blank only adds HfO₂ to HfO₂, which should shift nothing, yet its vacuum step lies 0.26 ± 0.05 V from that of the stack with no layer, for an unknown cause. So the zero of these shifts is unsure by about that much, and those from the blank were mostly more negative than the measured ones.", "threshold_shift_of_all_cells_V": {"mean": -0.662, "standard_error": 0.074, "cells": 127, "mean_from_the_stack_with_no_layer": -0.394}, "r2SCAN": {"vacuum_step_hafnia_less_silica_eV": -0.617, "slab_gap_eV": 2.562, "highest_filled_state_shares": {"O": 0.93, "Si": 0.05, "Hf": 0.0, "Li": 0.02, "In": 0.0}, "lowest_empty_state_shares": {"O": 0.52, "Si": 0.01, "Hf": 0.03, "Li": 0.02, "In": 0.41}, "threshold_shift_V": -0.933, "largest_force_left_eV_per_angstrom": 0.095, "dopants": {"In": {"effective_coordination_number": 4.03, "oxygen_bond_angstrom": 2.09, "share_of_its_oxygens_on_Si": 0.23, "share_of_its_oxygens_on_Hf": 0.69}, "Li": {"effective_coordination_number": 2.43, "oxygen_bond_angstrom": 1.874, "share_of_its_oxygens_on_Si": 0.5, "share_of_its_oxygens_on_Hf": 0.4}}, "Si_O_Si_bridges": 45, "oxygens_on_one_Si": 6, "O_O_bonds": 0}, "structure_from_the_learned_potentials": {"cell_angstrom": [10.5, 10.5, 28.0], "elements": "O O Si O O O O O O O Si O O O Si Si O O Si Si O O Si Si O O Si O Si Si O Si Si Si Si Si O Si Si O Si O Si O O O O O Si O O O O O O Si O O O O O O O Si O O Si O O O O O Hf O O Hf O O O O O Hf Hf Hf O Hf O O O O Hf O O O Hf O O Hf Hf O O O O O O O Hf O O O Hf Hf Hf O O O O O O O O Hf O O O Hf Hf Hf O Hf O Hf O O Hf O O O O Hf Hf Hf O O Li In O Li In O In O O O Li In Li O O O", "tags": "0101110100101101000010010111110001110000000001010000111101111101111110002112122122111122222122111122112112122111211221212211211212222112112212211111111111111111", "positions_angstrom": [[8.918, 8.432, 8.22], [5.174, 8.924, 11.775], [9.775, 1.052, 6.986], [7.9, 10.163, 9.973], [9.525, 8.372, 11.082], [5.594, 0.776, 10.901], [4.837, 8.443, 7.818], [9.458, 6.304, 12.824], [6.283, 1.078, 8.434], [0.777, 1.049, 6.399], [6.396, 7.842, 11.74], [5.702, 6.305, 5.39], [0.956, 0.464, 10.845], [5.538, 4.048, 11.025], [7.134, 6.383, 6.262], [10.253, 7.385, 15.347], [3.78, 4.45, 5.135], [2.109, 9.531, 5.274], [1.842, 8.138, 6.116], [5.511, 2.351, 7.788], [7.582, 8.244, 12.819], [2.535, 3.349, 7.089], [4.111, 5.93, 5.786], [8.794, 3.358, 10.221], [6.579, 3.515, 7.566], [2.684, 9.394, 14.348], [0.499, 1.476, 9.678], [3.379, 5.313, 11.772], [9.16, 7.867, 12.626], [8.451, 8.65, 9.8], [4.159, 5.885, 7.41], [8.142, 3.76, 7.288], [2.794, 3.078, 8.658], [1.888, 1.191, 11.977], [2.232, 4.3, 11.242], [9.886, 4.779, 12.502], [8.94, 2.442, 6.687], [2.239, 0.499, 5.972], [9.228, 8.556, 6.63], [8.087, 7.658, 5.86], [5.133, 6.892, 8.253], [8.111, 5.044, 6.263], [3.501, 2.99, 5.824], [4.367, 2.756, 8.857], [4.866, 2.257, 6.314], [10.3, 7.956, 16.909], [2.849, 6.98, 5.467], [8.723, 4.374, 11.452], [3.508, 9.333, 8.148], [3.264, 0.193, 7.254], [6.653, 6.576, 7.804], [2.259, 8.384, 7.685], [7.162, 7.764, 10.284], [0.858, 4.847, 11.869], [2.38, 2.715, 11.659], [4.416, 10.166, 11.076], [0.204, 7.961, 6.172], [2.308, 4.293, 9.614], [7.714, 2.19, 10.407], [5.744, 6.447, 12.173], [4.81, 6.482, 9.788], [3.324, 0.364, 12.075], [8.663, 4.085, 8.799], [6.894, 0.914, 9.921], [3.642, 9.752, 9.713], [10.298, 2.745, 10.373], [4.92, 5.469, 11.116], [1.891, 1.801, 8.979], [9.776, 3.901, 13.859], [9.102, 10.183, 6.377], [2.8, 1.732, 5.042], [9.939, 0.973, 8.606], [10.336, 8.039, 22.532], [5.121, 10.412, 19.232], [8.607, 10.439, 19.291], [6.835, 2.791, 22.534], [3.187, 5.164, 17.255], [1.588, 4.084, 22.906], [3.335, 1.316, 21.144], [5.05, 5.228, 19.196], [10.334, 9.29, 20.948], [3.335, 2.79, 22.532], [8.599, 1.271, 17.517], [10.307, 9.147, 18.829], [1.272, 6.73, 15.321], [8.459, 6.445, 17.562], [8.586, 1.645, 22.958], [3.335, 6.567, 21.146], [6.836, 6.566, 21.146], [8.584, 9.334, 22.906], [8.586, 5.454, 21.433], [1.727, 1.645, 15.66], [10.336, 6.568, 21.142], [1.584, 1.643, 22.956], [5.199, 1.18, 17.514], [6.818, 5.153, 17.272], [1.522, 7.935, 18.955], [10.326, 3.856, 18.812], [3.336, 8.04, 22.533], [5.085, 1.644, 22.958], [10.382, 0.061, 17.409], [10.328, 5.366, 17.456], [10.335, 1.317, 21.146], [1.663, 2.72, 18.945], [6.847, 2.427, 17.271], [5.086, 6.894, 22.958], [5.119, 6.5, 17.546], [6.834, 9.289, 20.95], [10.334, 4.041, 20.952], [8.692, 1.182, 15.441], [6.843, 9.057, 18.813], [1.529, 1.235, 17.607], [6.837, 8.039, 22.533], [4.632, 6.133, 15.344], [10.293, 2.61, 17.15], [5.081, 4.084, 22.907], [8.582, 4.086, 22.908], [4.001, 2.794, 13.952], [6.836, 1.317, 21.146], [5.218, 0.617, 15.566], [8.588, 6.893, 22.958], [5.085, 0.203, 21.433], [8.637, 7.913, 18.962], [1.627, 5.221, 19.293], [3.335, 4.04, 20.948], [3.433, 3.796, 18.833], [6.841, 3.761, 18.823], [1.584, 0.204, 21.431], [5.109, 2.655, 19.16], [5.085, 5.454, 21.434], [5.085, 9.334, 22.906], [8.584, 0.205, 21.433], [6.835, 4.039, 20.95], [3.325, 7.735, 17.161], [3.324, 9.125, 18.819], [1.583, 9.334, 22.904], [1.568, 10.42, 19.334], [8.534, 5.198, 19.261], [3.336, 9.288, 20.949], [10.336, 2.79, 22.534], [1.563, 6.446, 17.625], [1.584, 5.454, 21.434], [1.584, 6.894, 22.958], [3.799, 2.709, 17.039], [0.925, 9.757, 13.924], [3.961, 4.112, 15.439], [5.031, 7.925, 19.012], [8.414, 4.848, 14.828], [3.417, 0.857, 14.695], [3.261, 0.095, 17.429], [3.264, 7.643, 15.015], [8.625, 2.691, 19.055], [1.044, 1.039, 13.316], [10.031, 8.414, 13.985], [4.901, 2.831, 12.208], [10.379, 2.127, 14.826], [7.022, 0.248, 15.319], [6.981, 10.394, 17.331], [6.775, 7.661, 17.237], [8.927, 6.464, 15.479]]}, "structure_after_r2SCAN": {"cell_angstrom": [10.5, 10.5, 28.0], "elements": "O O Si O O O O O O O Si O O O Si Si O O Si Si O O Si Si O O Si O Si Si O Si Si Si Si Si O Si Si O Si O Si O O O O O Si O O O O O O Si O O O O O O O Si O O Si O O O O O Hf O O Hf O O O O O Hf Hf Hf O Hf O O O O Hf O O O Hf O O Hf Hf O O O O O O O Hf O O O Hf Hf Hf O O O O O O O O Hf O O O Hf Hf Hf O Hf O Hf O O Hf O O O O Hf Hf Hf O O Li In O Li In O In O O O Li In Li O O O", "tags": "0101110100101101000010010111110001110000000001010000111101111101111110002112122122111122222122111122112112122111211221212211211212222112112212211111111111111111", "positions_angstrom": [[8.918, 8.432, 8.22], [5.16, 8.955, 11.794], [9.775, 1.052, 6.986], [7.91, 10.215, 9.934], [9.553, 8.489, 11.014], [5.611, 0.79, 10.897], [4.837, 8.443, 7.818], [9.479, 6.448, 12.702], [6.283, 1.078, 8.434], [0.777, 1.049, 6.399], [6.419, 7.907, 11.739], [5.702, 6.305, 5.39], [0.964, 0.506, 10.864], [5.586, 4.119, 10.95], [7.134, 6.383, 6.262], [10.415, 7.606, 15.234], [3.78, 4.45, 5.135], [2.109, 9.531, 5.274], [1.842, 8.138, 6.116], [5.511, 2.351, 7.788], [7.619, 8.359, 12.778], [2.535, 3.349, 7.089], [4.111, 5.93, 5.786], [8.789, 3.392, 10.238], [6.579, 3.515, 7.566], [2.807, 9.69, 14.37], [0.488, 1.492, 9.685], [3.411, 5.369, 11.723], [9.208, 8.01, 12.561], [8.451, 8.703, 9.778], [4.159, 5.885, 7.41], [8.142, 3.76, 7.288], [2.794, 3.078, 8.658], [1.912, 1.278, 11.957], [2.252, 4.376, 11.189], [9.915, 4.922, 12.446], [8.94, 2.442, 6.687], [2.239, 0.499, 5.972], [9.228, 8.556, 6.63], [8.087, 7.658, 5.86], [5.133, 6.892, 8.253], [8.111, 5.044, 6.263], [3.501, 2.99, 5.824], [4.367, 2.756, 8.857], [4.866, 2.257, 6.314], [10.467, 8.263, 16.753], [2.849, 6.98, 5.467], [8.739, 4.427, 11.448], [3.508, 9.333, 8.148], [3.264, 0.193, 7.254], [6.653, 6.576, 7.804], [2.259, 8.384, 7.685], [7.156, 7.831, 10.27], [0.872, 4.954, 11.766], [2.399, 2.794, 11.611], [4.42, 10.199, 11.069], [0.204, 7.961, 6.172], [2.32, 4.333, 9.563], [7.705, 2.227, 10.424], [5.793, 6.494, 12.154], [4.807, 6.543, 9.786], [3.342, 0.455, 12.028], [8.663, 4.085, 8.799], [6.899, 0.95, 9.922], [3.648, 9.761, 9.709], [10.286, 2.763, 10.373], [4.955, 5.529, 11.097], [1.881, 1.815, 8.982], [9.86, 4.128, 13.845], [9.102, 10.183, 6.377], [2.8, 1.732, 5.042], [9.939, 0.973, 8.606], [10.531, 8.399, 22.42], [5.306, 10.754, 19.121], [8.798, 10.786, 19.182], [7.03, 3.151, 22.422], [3.323, 5.466, 17.127], [1.784, 4.445, 22.794], [3.531, 1.676, 21.033], [5.233, 5.575, 19.065], [10.529, 9.651, 20.836], [3.531, 3.15, 22.42], [8.769, 1.598, 17.436], [10.495, 9.488, 18.722], [1.441, 6.979, 15.192], [8.646, 6.778, 17.459], [8.781, 2.006, 22.847], [3.531, 6.927, 21.035], [7.032, 6.926, 21.034], [8.779, 9.694, 22.794], [8.781, 5.814, 21.322], [1.918, 2.038, 15.573], [10.532, 6.929, 21.031], [1.78, 2.004, 22.845], [5.397, 1.518, 17.414], [7.018, 5.477, 17.147], [1.7, 8.291, 18.825], [10.509, 4.196, 18.717], [3.531, 8.4, 22.422], [5.28, 2.004, 22.846], [10.577, 0.385, 17.29], [10.518, 5.699, 17.367], [10.53, 1.677, 21.034], [1.851, 3.072, 18.843], [7.036, 2.764, 17.177], [5.281, 7.254, 22.846], [5.325, 6.832, 17.414], [7.03, 9.65, 20.838], [10.53, 4.401, 20.84], [8.839, 1.467, 15.378], [7.03, 9.39, 18.71], [1.704, 1.577, 17.52], [7.032, 8.399, 22.421], [4.807, 6.419, 15.253], [10.468, 2.934, 17.067], [5.277, 4.445, 22.795], [8.777, 4.446, 22.796], [4.089, 3.065, 13.858], [7.031, 1.677, 21.035], [5.413, 0.943, 15.461], [8.783, 7.254, 22.847], [5.281, 0.564, 21.322], [8.839, 8.26, 18.84], [1.828, 5.581, 19.191], [3.53, 4.4, 20.837], [3.624, 4.137, 18.734], [7.028, 4.101, 18.722], [1.78, 0.564, 21.319], [5.299, 2.993, 19.072], [5.28, 5.814, 21.322], [5.28, 9.694, 22.795], [8.779, 0.565, 21.322], [7.03, 4.399, 20.839], [3.514, 8.054, 17.051], [3.512, 9.464, 18.701], [1.779, 9.695, 22.793], [1.764, 10.777, 19.22], [8.715, 5.549, 19.152], [3.531, 9.649, 20.837], [10.531, 3.15, 22.422], [1.747, 6.773, 17.522], [1.78, 5.815, 21.322], [1.78, 7.254, 22.847], [4.007, 3.043, 16.95], [1.047, 9.927, 13.892], [4.047, 4.408, 15.33], [5.22, 8.267, 18.881], [8.493, 5.044, 14.848], [3.573, 1.138, 14.677], [3.443, 0.433, 17.305], [3.424, 7.907, 14.915], [8.808, 3.039, 18.967], [1.073, 1.186, 13.297], [10.142, 8.583, 13.844], [4.934, 2.934, 12.151], [10.535, 2.378, 14.775], [7.198, 0.541, 15.241], [7.16, 10.721, 17.233], [6.97, 7.994, 17.128], [9.095, 6.69, 15.379]]}, "run_times": ["melt and quench of 2 cells with the learned potential PET-MAD, 64 runs (160 atoms): 4,083 to 8,524 s each on 4 vCPUs (AMD EPYC).", "r²SCAN relaxation, 127 runs (160 atoms): 105 to 904 s each on 16 vCPUs (AMD EPYC, Intel Xeon).", "HSE06 single point, 4 runs (160 atoms): 442 to 1,433 s each on 16 vCPUs (AMD EPYC, Intel Xeon)."]}